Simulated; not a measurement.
{"formula": "VAs", "space_group": "I4_1md", "property": "orbital make-up of the electronic states", "method": {"name": "r²SCAN, with Löwdin's projections of the states", "program": "our DFT code", "known_error": "In our tests on 61 crystals, our DFT code and VASP agreed within 0.05 eV on a centre and 1 point on a share nine times in ten, but another choice of orbitals often changes a share by 10 to 60% of itself, and typically moves a centre by 0.1 eV, or by 0.3 for an early metal's d and 0.7 for a metal's p."}, "notes": ["Our DFT code projects the states on free atoms' orbitals, made orthogonal by Löwdin's method, and our own script averages over energy, so counts and shares are approximate.", "A shell's centre is the mean energy of the middle 80% of its filled states, over all its element's atoms, and its marks are the means around their 10% and 90% points. Its count includes its share of the bonds, so a formally empty shell has one too.", "Energies are from the Fermi level, and states are counted down to −17 eV. A shell may have gaps between its marks, so its centre is a mean and needn't be a level. Weight in a distant band can pull a mark far out, and the centre too.", "Densities of states are of both spins, and are converged to about 5%, except beside narrow peaks and in dips. Those at the Fermi level are averaged over about 0.1 eV, so beside a steep edge they take in its tail.", "The rest of the states lies in shells that aren't named, such as most elements' outer s, or in no orbital, as between the atoms. Most metals' empty p shells aren't projected on, so their neighbours' counts and shares take in part of that weight."], "caution": "The crystal's structure or ground state is in some doubt; see the notes after the results.", "values": {"filled_shells": {"V 3d": {"electrons_per_atom": 4.0, "centre_eV": -1.92, "lower_mark_eV": -5.5, "upper_mark_eV": -0.5}, "As 4s": {"electrons_per_atom": 1.6, "centre_eV": -11.66, "lower_mark_eV": -13.0, "upper_mark_eV": -8.6}, "As 4p": {"electrons_per_atom": 3.7, "centre_eV": -3.87, "lower_mark_eV": -6.3, "upper_mark_eV": -1.7}}, "states_at_the_fermi_level_per_eV_per_atom": 0.19, "mean_states_per_eV_per_atom_in_ranges_from_the_fermi_level": {"−1.5 to 0 eV": 0.75, "−0.3 to 0 eV": 0.25, "0 to 0.3 eV": 0.47, "0 to 1.5 eV": 0.8}, "shares_at_the_fermi_level_percent": {"V 3d": 91, "As 4p": 7, "the rest": 2}, "states_at_the_fermi_level_per_eV_per_atom_of_its_element": {"V 3d": 0.36, "As 4s": 0.001, "As 4p": 0.026}}, "structure": {"cell": {"a": 3.294, "c": 11.213}, "sites": [["V", "4a", 0, 0, 0], ["As", "4a", 0, 0, 0.4174]], "relaxed_in": "r²SCAN", "starting_structure": "a calculated one from the Alexandria database"}, "ground_state": {"method": "r²SCAN", "program": "our DFT code", "energy_above_hull_meV_per_atom": 121, "magnetic_order": "antiferromagnetic"}, "notes_on_the_results": {"notes": ["Within 1.5 eV of the Fermi level the density of states, per eV and atom and averaged over about 0.1 eV, is highest (1.47) at −0.60 eV. It stays above half of that from −1.08 to −0.43 eV. Within 1.5 eV of the Fermi level it is lowest (0.16) at −0.05 eV.", "The remaining notes are on the crystal's structure and ground state.", "The crystal lies 121 meV per atom above another structure of this formula, one from the Materials Project in space group Cmcm.", "DFT often gives a metal weak moments that the real one lacks, so this one's may not be real.", "The ground state's bands, in r²SCAN, touch or overlap only slightly, and that functional can close a real gap."]}, "run_times": {"this_property": ["Our DFT code, r²SCAN single point with density of states (4 atoms, 11×11×11 k-mesh, 21×21×21 k-mesh for the density of states, spin-polarised): 37 s on 16 vCPUs (AMD EPYC)."]}}